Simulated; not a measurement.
{"step": "AlH(CH3)2* → Al(CH3)2* + H*", "covered_by": "iPr-amd*, 2 in the cell, or 1.1 a nm²", "abbreviations": {"iPr-amd": "N,N'-diisopropylacetamidinate, C8H17N2"}, "face": "θ-CuAl₂(001)", "about": "Part of a network of reactions for the thermal atomic layer deposition of CuAl2 on itself. The slab was cut from the crystal at rev-vdW-DF2's lattice (a = 6.044, c = 4.870 Å), and is 7.1 Å thick, with its lowest 55% of atoms held and Al outermost. In rev-vdW-DF2 it had the lowest surface energy of 29 endings of 9 low-index faces that aren't polar, each in its smallest cell, at chemical potentials midway between those of the film's equilibria with its two neighbouring solids. In rev-vdW-DF2's tests of this slab with Cl, CO and an adatom, a finer k-mesh than the energies' moved an energy of adsorption by up to 0.07 eV (5.8%), a wider cell (where the site was the same) by 0.02 eV (1.8%), and more held layers by 0.10 eV (8.0%), where the percentages are of those energies' mean size. The film is taken to be this form of the crystal, though it may grow in another, or be amorphous.", "method": "Plane-wave PAW DFT in our DFT code. rev-vdW-DF2 made the structures and vibrations, from starts that learned potentials proposed, and r²SCAN+rVV10, optB88-vdW and RPBE are single points on those structures. optB88-vdW is close kin to rev-vdW-DF2, so their agreement shows little. RPBE has no dispersion, so it binds large fragments too weakly, to the slab and to each other. A star marks what is adsorbed. Energies are electronic, with no zero-point energy unless they say so. PET-MAD ran with D3 dispersion. The slab is Al80Cu30, with its lowest 60 atoms held, in a cell of 1.83 nm² by 25 Å, with a dipole correction. Its k-mesh is 2×2 shifted for structures and 3×3 for energies, which are extrapolated from a Gaussian smearing of 0.2 eV. Each energy had a search for lower electronic states. rev-vdW-DF2's also tested for a magnet, and the other methods have spin only where it found one. In a bond or a structure the slab's atoms are marked (s) and the layer's (l), and z is from the slab's highest atom under the layer alone. Atoms count as bonded within 1.22 times the sum of their covalent radii plus 0.1 Å, and hollows of different stacking aren't told apart. Wavenumbers are with the slab held still, so by the reduced mass the stretch of a bond to one of its atoms is too low, by up to about half where that atom is much the lighter. The layer is held still too, so the stretch of a heavy atom's bond to one of its light atoms can be several times too low. The layer's copies are spectators, and whatever the equation names is added to them. Every structure has that same count, which stay whole on the slab but are arranged anew, and its energy is taken against the layer alone, as its own search arranged it, which needn't be the lowest way. What is added can squeeze the spectators into the rest of a small cell, which can cost more than on a wide face at this coverage. Only a metal atom that is added, bare or in a complex, may bond to spectators, and not if one of its ligands is their like. Any other bond to one counts as another species, and so as another step. Whether such a layer would form, or last at a process's temperature, isn't tested here. Each reactant and product is at its lowest found, in a cell of its own with the whole layer. But AlH(CH3)2* was sought by landing the free molecule, so a lower form may lie behind a barrier. A path may pass through such a form, and the values still count from the given one.", "the_layer_alone_in_rev-vdW-DF2": {"copies_by_their_bonds": {"N to 1 Al (×2)": 2}}, "search": "The learned potential PET-MAD began 18 scans and 40 guesses with the bonds half made, tried tops in 64 further arrangements of the spectators, and refined the lowest. DFT tried 3 of its lowest paths, and a lower one may exist. Moves between sites, of the spectators too, are taken to be faster than the step.", "known_errors": ["Against 15 barriers of small molecules on Ru, Rh, Ir and NiAl, derived from measurements (three are those of functionals that match molecular beams, one of them RPBE), the mean absolute error was 0.41 eV (46% of the mean size) in rev-vdW-DF2, 0.50 (55%) in r²SCAN+rVV10, 0.35 (39%) in optB88-vdW and 0.16 (18%) in RPBE. On average rev-vdW-DF2 put the 7 from the gas 0.56 eV (77%) too low, the 5 splittings on the surface 0.29 eV (31%) too low and the 3 recombinations 0.28 eV (22%) too high. In rev-vdW-DF2, 29 differences between them of over 0.2 eV (0.87 on average) were 58% off, and 86% had the right sign. So rev-vdW-DF2 missed our pass mark (0.2 eV and 25%, with differences under 50% off and 85% right in sign). RPBE met it. Trends between faces are barely tested. No measured case had a halogen, a precursor or a large ligand, or was on Mo or a silicide.", "In all 26 whole reactions that were checked against tabulated enthalpies (of metal halides, carbonyls and RuO₄), all four methods put the way from the gaseous precursor to the film too far uphill, by a mean 1.6 to 1.9 eV a molecule (47% to 57% of the mean size). Their spread doesn't show this error, and how it's shared among the steps is unknown.", "That check is of clean faces. Among spectators only two values were checked, water's binding among O on Ru and CO's barrier to burning among O on Rh (with 0.44 of a layer, against the measured 0.5), and the mean absolute error was 0.18 eV (20% of the mean size) in rev-vdW-DF2, 0.33 (37%) in r²SCAN+rVV10, 0.18 (21%) in optB88-vdW and 0.27 (30%) in RPBE. These are too few for a pass.", "A lower arrangement may exist. A fragment that is no step's reactant has seldom had such a start.", "Of 161 random states and tops on covered faces, a search twice as long from another seed found one lower by over 0.1 eV for 29 (18%), by 1.12 eV at most, and only a higher one for 25. It found one for 1 of the 2 that had none.", "In 14 random cases with no spin in the narrower cells, VASP's r²SCAN+rVV10 gave the saddles' heights over their two ends within 0.008 eV of this program's on average (1.0% of their mean size), and 0.04 eV at worst."], "outcome": "The top is a saddle that was converged on DFT's forces, with a negative curvature along its mode. DFT relaxations from its two sides gave the structures before and after it. Those could stop at 0.05 eV/Å, so either may be a shelf and no true minimum.", "top_above_the_reactants_eV": {"covered": {"rev-vdW-DF2": 0.48, "r²SCAN+rVV10": 0.66, "optB88-vdW": 0.47, "RPBE": 0.41, "range": "0.25 eV, 50% of their mean size (0.19 eV without RPBE)"}, "clean": {"rev-vdW-DF2": 0.45, "r²SCAN+rVV10": 0.61, "optB88-vdW": 0.43, "RPBE": 0.4}}, "top_above_the_free_molecule_eV": {"covered": {"rev-vdW-DF2": -1.07, "r²SCAN+rVV10": -1.09, "optB88-vdW": -1.17, "RPBE": -0.14, "range": "1.03 eV, 119% of their mean size (0.10 eV without RPBE)", "signs": "agree"}, "clean": {"rev-vdW-DF2": -1.08, "r²SCAN+rVV10": -1.1, "optB88-vdW": -1.13, "RPBE": -0.57}}, "top_above_the_products_eV": {"covered": {"rev-vdW-DF2": 0.15, "r²SCAN+rVV10": 0.23, "optB88-vdW": 0.1, "RPBE": 0.15, "range": "0.13 eV, 83% of their mean size (0.13 eV without RPBE)"}, "clean": {"rev-vdW-DF2": 0.02, "r²SCAN+rVV10": 0.18, "optB88-vdW": -0.04, "RPBE": -0.1}}, "reaction_energy_eV": {"covered": {"rev-vdW-DF2": 0.33, "r²SCAN+rVV10": 0.43, "optB88-vdW": 0.37, "RPBE": 0.25, "range": "0.18 eV, 52% of their mean size (0.10 eV without RPBE)", "signs": "agree"}, "clean": {"rev-vdW-DF2": 0.43, "r²SCAN+rVV10": 0.43, "optB88-vdW": 0.48, "RPBE": 0.51}}, "rise_of_the_top_from_the_clean_face_eV": {"rev-vdW-DF2": 0.02, "r²SCAN+rVV10": 0.01, "optB88-vdW": -0.04, "RPBE": 0.43, "range": "0.47 eV, 376% of their mean size (0.06 eV without RPBE)", "signs": "differ, but only by RPBE's"}, "entrance": "PET-MAD pressed the molecule through the layer onto the slab and lifted it off in several ways, and DFT relaxed only the highest point of the lowest one or two, with the height of its centre held and springs that keep its bonds from stretching far, which can raise it. A point whose layer then moved by over 0.8 Å is passed over, so the easiest way in may be lower. It lay 6.2 Å from the slab, and at -0.19 eV against the free molecule in rev-vdW-DF2. So no clear barrier over the gas was seen, but the potential may hide one further in. The layer moved by up to 0.3 Å in that relaxation, so a point further in may lie higher.", "rates": {"about": "By transition-state theory, at kT/h over the highest in free energy of the top and the two sides, with no tunnelling, diffusion or count of equivalent paths. Where two fragments meet, a constant is per site, and is to be multiplied by both coverages. The adsorbate's atoms vibrate harmonically on a rigid slab, with imaginary modes and those under 50 cm⁻¹ raised to that, which understates the entropy of what is loosely bound. They leave out the layer's own vibrations and the entropy of its arrangements.", "°C": [200, 300, 400], "forward": {"rev-vdW-DF2_zero_point_change_to_the_top_eV": -0.06, "rev-vdW-DF2_prefactor_over_the_top_at_300_°C_per_s": "9.1e+12", "log10_rate_constant_per_s": {"rev-vdW-DF2": [8.4, 9.2, 9.8], "r²SCAN+rVV10": [6.5, 7.7, 8.5], "optB88-vdW": [8.5, 9.3, 9.9], "RPBE": [9.2, 9.9, 10.4], "range": [2.7, 2.2, 1.9], "range_without_RPBE": [2.0, 1.6, 1.4]}}, "backward": {"rev-vdW-DF2_zero_point_change_to_the_top_eV": -0.02, "rev-vdW-DF2_prefactor_over_the_top_at_300_°C_per_s": "1.5e+13", "log10_rate_constant_per_s": {"rev-vdW-DF2": [11.7, 12.0, 12.2], "r²SCAN+rVV10": [10.8, 11.3, 11.6], "optB88-vdW": [12.3, 12.4, 12.6], "RPBE": [11.7, 12.0, 12.2], "range": [1.5, 1.1, 1.0], "range_without_RPBE": [1.5, 1.1, 1.0]}}, "from_the_gas": {"about": "Of an ideal gas that is trapped at every collision, and then either leaves or takes this step, on 15 sites a nm². It assumes a free way to where the path begins, which may be a ready hole in the layer, so the real chance may be orders of magnitude lower.", "collisions_per_site_and_s_at_10_Pa": [11000.0, 9600.0, 8900.0], "log10_chance_per_collision_if_the_way_in_is_free": {"rev-vdW-DF2": [0.0, 0.0, 0.0], "r²SCAN+rVV10": [0.0, 0.0, 0.0], "optB88-vdW": [0.0, 0.0, 0.0], "RPBE": [-3.2, -3.3, -3.3], "range": [3.2, 3.3, 3.3], "range_without_RPBE": [0.0, 0.0, 0.0]}}}, "in_rev-vdW-DF2": {"apart": {"AlH(CH3)2*": "Al to 3 Al; H to 1 Al", "Al(CH3)2*": "Al to 4 Al and 1 Cu", "H*": "H to 1 Al"}, "along_the_path": {"before": {"eV_against_the_top_on_the_structures_mesh": -0.54, "parting_Al1–H10_Å": 1.73, "bonded": "Al to 3 Al; H to 1 Al"}, "top": {"eV_against_the_top_on_the_structures_mesh": 0.0, "parting_Al1–H10_Å": 2.61, "bonded": "Al to 3 Al; H to 1 Al"}, "after": {"eV_against_the_top_on_the_structures_mesh": -0.04, "parting_Al1–H10_Å": 3.36, "bonded": "Al to 3 Al; H to 1 Al"}}, "at_the_top": {"bonds_to_the_slab_Å": {"Al1–Al(s)": [2.77, 2.81, 2.9], "H10–Al(s)": [1.65]}, "own_bonds_Å": {"Al1–C2": 1.99, "Al1–C6": 1.99}, "bader_charge_e": -0.71, "bader_charges_e": {"Al1": 1.47, "C2": -0.7, "C6": -0.7}, "work_function_eV": {"the_layer_alone": 2.96, "with_it": 3.18}, "wavenumbers_cm-1": "95i 40 68 79 88 104 122 131 210 441 498 536 579 592 629 641 696 1144 1150 1384 1391 1392 1401 1554 2906 2911 2977 2987 2996 3001", "to_the_nearest_spectators_Å": ["H10–H(l) 2.33", "H9–H(l) 3.02"], "structure_Å": "Al1 0.00 0.00 1.90; C2 0.46 1.69 2.86; H3 -0.46 2.18 3.21; H4 1.05 1.40 3.75; H5 1.04 2.42 2.28; C6 -0.69 -1.48 3.04; H7 -1.75 -1.71 2.83; H8 -0.61 -1.19 4.10; H9 -0.11 -2.41 2.89; H10 -2.46 0.80 1.52; Al(s) -1.01 -1.18 -0.43; Al(s) 1.99 -0.75 -0.07; Al(s) -0.10 1.41 -0.48; Al(s) -3.09 1.00 0.01; H(l) -4.35 1.15 2.85; H(l) 2.07 -4.43 3.44"}}, "notes": ["Some of the clean face's values are from a cell of another width.", "Where a top lies below the reactants or the products, the barrier is only the rise to the higher of those."], "run_times": ["a search for a fragment's layers with the learned potential PET-MAD (245 atoms): 4,345 s on 16 vCPUs (AMD EPYC).", "anneals by molecular dynamics, and relaxations with a learned potential, and not DFT (164 atoms): 120 s on one shared H100.", "relaxations with a learned potential, and not DFT (164 atoms): 2 s on one shared H100.", "rev-vdW-DF2 relaxation of a slab in our DFT code, 5 runs (164 atoms): 231 to 324 s each on 16 vCPUs (AMD EPYC, Intel Xeon).", "rev-vdW-DF2 single point on a slab in our DFT code, with a search for lower electronic states, 4 runs (164 to 174 atoms): 42 to 429 s each on 16 vCPUs (AMD EPYC, Intel Xeon).", "a search for a fragment's poses with the learned potential PET-MAD (120 atoms): 1,030 s on 16 vCPUs (AMD EPYC).", "a search for a step's saddles with the learned potential PET-MAD, 2 runs (120 to 174 atoms): 3,245 to 3,913 s each on 16 vCPUs (AMD EPYC, Intel Xeon).", "a search for a fragment's poses among spectators with the learned potential PET-MAD (174 atoms): 4,090 s on 16 vCPUs (Intel Xeon).", "rev-vdW-DF2 search for a saddle and its ends in our DFT code, with the learned potential PET-MAD choosing the steps (174 atoms): 1,891 s on 16 vCPUs (Intel Xeon).", "r²SCAN+rVV10 single point on a slab in our DFT code, with a search for lower electronic states, 2 runs (164 to 174 atoms): 202 to 453 s each on 16 vCPUs (AMD EPYC, Intel Xeon).", "optB88-vdW single point on a slab in our DFT code, with a search for lower electronic states, 2 runs (164 to 174 atoms): 78 to 101 s each on 16 vCPUs (AMD EPYC, Intel Xeon).", "RPBE single point on a slab in our DFT code, with a search for lower electronic states, 2 runs (164 to 174 atoms): 65 to 77 s each on 16 vCPUs (AMD EPYC).", "rev-vdW-DF2 force constants of an adsorbate by finite differences in our DFT code, 2 runs (174 atoms): 1,026 to 1,304 s each on 16 vCPUs (Intel Xeon)."]}